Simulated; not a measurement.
{"formula": "C16H12F4N2O3S", "space_group": "P-1", "property": "electric field gradients and quadrupole couplings", "method": {"name": "r²SCAN+rVV10", "program": "dft", "known_error": "In our tests on 74 crystals, 83 quadrupole couplings of various elements lay typically 10% from the measured ones, and within 25% four times in five, though small ones can be far off."}, "notes": ["The gradients are for atoms at rest. Vzz is the tensor's principal value of largest size. A coupling is the size of eQVzz/h, for the isotope's tabulated quadrupole moment Q (Stone, IAEA, INDC(NDS)-0833, 2021). A site's number counts its element's sites in the structure's order.", "Our tests had no ²H, and no ¹⁴N in a molecule. Where water or a CH₃, NH₃ or NH₄ group turns, a measured coupling is an average, and can be far smaller.", "The remaining notes are on the crystal's structure and ground state.", "In a crystal of molecules, the gap in r²SCAN+rVV10 was typically 35 to 45% narrower than by G₀W₀ in our tests."], "caution": "Some of these results are doubtful; see the notes after them.", "structure": {"cell": {"a": 6.532, "b": 10.367, "c": 12.081, "alpha": 77.43, "beta": 79.48, "gamma": 72.45}, "sites": [["C", "2i", -0.0087, 0.4735, 0.3438], ["C", "2i", 0.084, 0.3337, 0.3446], ["C", "2i", 0.1115, 0.5566, 0.36], ["C", "2i", 0.2087, 0.5922, 0.0636], ["C", "2i", 0.2421, 0.9291, 0.378], ["C", "2i", 0.2708, 0.128, 0.836], ["C", "2i", 0.2995, 0.8488, 0.7867], ["C", "2i", 0.3034, 0.756, 0.8953], ["C", "2i", 0.2984, 0.2737, 0.3651], ["C", "2i", 0.3245, 0.4943, 0.3776], ["C", "2i", 0.3846, 0.6329, 0.0745], ["C", "2i", 0.4027, 0.0753, 0.7273], ["C", "2i", 0.401, 0.1212, 0.3702], ["C", "2i", 0.421, 0.3552, 0.3828], ["C", "2i", 0.4396, 0.7256, 0.9783], ["C", "2i", 0.4825, 0.916, 0.7464], ["H", "2i", -0.011, 0.2703, 0.3312], ["H", "2i", 0.0427, 0.6652, 0.3613], ["H", "2i", 0.1338, 0.5218, 0.1248], ["H", "2i", 0.1118, 0.081, 0.4687], ["H", "2i", 0.1771, 0.4813, 0.6687], ["H", "2i", 0.1507, 0.0985, 0.6463], ["H", "2i", 0.3996, 0.1164, 0.1928], ["H", "2i", 0.4293, 0.7755, 0.3002], ["H", "2i", 0.4136, 0.6885, 0.5979], ["H", "2i", 0.4713, 0.5957, 0.1484], ["H", "2i", 0.4274, 0.2301, 0.0294], ["H", "2i", 0.4758, 0.9111, 0.5714], ["O", "2i", 0.1007, 0.8676, 0.4176], ["O", "2i", 0.1551, 0.873, 0.7266], ["O", "2i", 0.2781, 0.1331, 0.6374], ["N", "2i", 0.2399, 0.0453, 0.4098], ["N", "2i", 0.4069, 0.8771, 0.2972], ["S", "2i", 0.1078, 0.6675, 0.9377], ["F", "2i", 0.0701, 0.1138, 0.8508], ["F", "2i", 0.2538, 0.2627, 0.8277], ["F", "2i", 0.3614, 0.0618, 0.9309], ["F", "2i", 0.4463, 0.5743, 0.3912]], "relaxed_in": "r²SCAN+rVV10", "starting_structure": "a measured one from the Crystallography Open Database"}, "values": {"sites": {"C1": {"Vzz_1e21_V_per_m2": 3.07, "asymmetry": 0.07}, "C2": {"Vzz_1e21_V_per_m2": 2.75, "asymmetry": 0.15}, "C3": {"Vzz_1e21_V_per_m2": 2.55, "asymmetry": 0.27}, "C4": {"Vzz_1e21_V_per_m2": -2.72, "asymmetry": 0.36}, "C5": {"Vzz_1e21_V_per_m2": 2.66, "asymmetry": 0.35}, "C6": {"Vzz_1e21_V_per_m2": -4.34, "asymmetry": 0.04}, "C7": {"Vzz_1e21_V_per_m2": 4.25, "asymmetry": 0.09}, "C8": {"Vzz_1e21_V_per_m2": -2.0, "asymmetry": 0.76}, "C9": {"Vzz_1e21_V_per_m2": 2.42, "asymmetry": 0.56}, "C10": {"Vzz_1e21_V_per_m2": -4.58, "asymmetry": 0.91}, "C11": {"Vzz_1e21_V_per_m2": 2.08, "asymmetry": 0.14}, "C12": {"Vzz_1e21_V_per_m2": 1.85, "asymmetry": 0.94}, "C13": {"Vzz_1e21_V_per_m2": 2.56, "asymmetry": 0.65}, "C14": {"Vzz_1e21_V_per_m2": 2.09, "asymmetry": 0.12}, "C15": {"Vzz_1e21_V_per_m2": 2.98, "asymmetry": 0.17}, "C16": {"Vzz_1e21_V_per_m2": -0.81, "asymmetry": 0.78}, "H1": {"Vzz_1e21_V_per_m2": 2.77, "asymmetry": 0.08, "isotope": "2H", "quadrupole_coupling_size_MHz": 0.192, "highest_NQR_line_MHz": 0.147}, "H2": {"Vzz_1e21_V_per_m2": 2.83, "asymmetry": 0.05, "isotope": "2H", "quadrupole_coupling_size_MHz": 0.195, "highest_NQR_line_MHz": 0.149}, "H3": {"Vzz_1e21_V_per_m2": 2.89, "asymmetry": 0.07, "isotope": "2H", "quadrupole_coupling_size_MHz": 0.2, "highest_NQR_line_MHz": 0.153}, "H4": {"Vzz_1e21_V_per_m2": 2.8, "asymmetry": 0.23, "isotope": "2H", "quadrupole_coupling_size_MHz": 0.194, "highest_NQR_line_MHz": 0.156}, "H5": {"Vzz_1e21_V_per_m2": 2.89, "asymmetry": 0.06, "isotope": "2H", "quadrupole_coupling_size_MHz": 0.199, "highest_NQR_line_MHz": 0.153}, "H6": {"Vzz_1e21_V_per_m2": 3.46, "asymmetry": 0.13, "isotope": "2H", "quadrupole_coupling_size_MHz": 0.239, "highest_NQR_line_MHz": 0.187}, "H7": {"Vzz_1e21_V_per_m2": 2.7, "asymmetry": 0.02, "isotope": "2H", "quadrupole_coupling_size_MHz": 0.187, "highest_NQR_line_MHz": 0.141}, "H8": {"Vzz_1e21_V_per_m2": 3.55, "asymmetry": 0.19, "isotope": "2H", "quadrupole_coupling_size_MHz": 0.245, "highest_NQR_line_MHz": 0.195}, "H9": {"Vzz_1e21_V_per_m2": 2.84, "asymmetry": 0.07, "isotope": "2H", "quadrupole_coupling_size_MHz": 0.196, "highest_NQR_line_MHz": 0.151}, "H10": {"Vzz_1e21_V_per_m2": 2.95, "asymmetry": 0.06, "isotope": "2H", "quadrupole_coupling_size_MHz": 0.204, "highest_NQR_line_MHz": 0.156}, "H11": {"Vzz_1e21_V_per_m2": 2.92, "asymmetry": 0.06, "isotope": "2H", "quadrupole_coupling_size_MHz": 0.202, "highest_NQR_line_MHz": 0.154}, "H12": {"Vzz_1e21_V_per_m2": 2.57, "asymmetry": 0.05, "isotope": "2H", "quadrupole_coupling_size_MHz": 0.178, "highest_NQR_line_MHz": 0.135}, "O1": {"Vzz_1e21_V_per_m2": -12.4, "asymmetry": 0.89, "isotope": "17O", "quadrupole_coupling_size_MHz": 7.67, "highest_NQR_line_MHz": 2.07}, "O2": {"Vzz_1e21_V_per_m2": -17.0, "asymmetry": 0.15, "isotope": "17O", "quadrupole_coupling_size_MHz": 10.5, "highest_NQR_line_MHz": 3.14}, "O3": {"Vzz_1e21_V_per_m2": 16.4, "asymmetry": 0.97, "isotope": "17O", "quadrupole_coupling_size_MHz": 10.2, "highest_NQR_line_MHz": 2.71}, "N1": {"Vzz_1e21_V_per_m2": -8.49, "asymmetry": 0.42, "Vzz_axis": "at 89° to the line to its nearest atom, an H", "isotope": "14N", "quadrupole_coupling_size_MHz": 4.19, "highest_NQR_line_MHz": 3.58}, "N2": {"Vzz_1e21_V_per_m2": -9.98, "asymmetry": 0.2, "Vzz_axis": "at 78° to the line to its nearest atom, an H", "isotope": "14N", "quadrupole_coupling_size_MHz": 4.93, "highest_NQR_line_MHz": 3.95}, "S": {"Vzz_1e21_V_per_m2": 15.6, "asymmetry": 0.46, "isotope": "33S", "quadrupole_coupling_size_MHz": 26.1, "highest_NQR_line_MHz": 13.5}, "F1": {"Vzz_1e21_V_per_m2": 27.3, "asymmetry": 0.03}, "F2": {"Vzz_1e21_V_per_m2": 27.0, "asymmetry": 0.01}, "F3": {"Vzz_1e21_V_per_m2": 27.0, "asymmetry": 0.03}, "F4": {"Vzz_1e21_V_per_m2": 27.0, "asymmetry": 0.17}}}, "ground_state": {"method": "r²SCAN+rVV10", "program": "dft", "energy_above_hull_meV_per_atom": 273, "magnetic_order": "none"}, "notes_on_the_results": {"notes": ["By Löwdin's projections, N1's p orbital along the axis of Vzz holds 1.63 electrons, and the two across it 1.24 each on average; N2's p orbital along the axis of Vzz holds 1.69 electrons, and the two across it 1.21 each on average. These counts move charge from anions to cations, so they compare only between sites with like neighbours, and to about 0.03 electron. In our tests such counts followed large changes of a gradient, but not always those of about 10%.", "Where the asymmetry is near 1, Vzz's sign and axis say little.", "The remaining notes are on the crystal's structure and ground state.", "Its volume ends 5% smaller than in the measured structure from which it began. The calculation leaves out thermal and zero-point expansion."]}, "run_times": {"this_property": ["r²SCAN+rVV10 single point with electric field gradients (76 atoms, 60 k-points): 37 s on 16 vCPUs (Intel Xeon).", "r²SCAN+rVV10 single point (76 atoms, 60 k-points): 74 s on 16 vCPUs (Intel Xeon).", "Together these used 30 vCPU-minutes."]}}